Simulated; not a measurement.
{"formula": "BaZrBr6", "space_group": "C2/m", "property": "spin–orbit splittings at the band edges", "method": {"name": "r²SCAN with spin–orbit coupling", "program": "dft", "known_error": "In our tests on 11 semiconductors with no atom heavier than tellurium, r²SCAN's split-off energies were typically 5% under the measured ones (in Carrier and Wei, arXiv:cond-mat/0403409), while its gaps are usually too narrow, and its spin splittings have had only one test against measurement (Sakano et al., arXiv:1205.3005)."}, "notes": ["The bands, and so the gap, were made self-consistent with spin–orbit coupling, with no atom moved.", "The crystal has an inversion, which with time reversal keeps every level twofold, so no band's spins are split.", "Coordinates of k are in the reciprocal axes of the conventional cell.", "The remaining notes are on the crystal's structure and ground state.", "The gap of a halide in r²SCAN+rVV10 is typically 25 to 35% too narrow, by our tests."], "structure": {"cell": {"a": 7.754, "b": 10.945, "c": 6.692, "beta": 104.73}, "sites": [["Ba", "2a", 0, 0, 0], ["Zr", "2d", 0, 0.5, 0.5], ["Br", "4i", 0.2266, 0, 0.6589], ["Br", "8j", 0.1569, 0.3304, 0.7631]], "relaxed_in": "r²SCAN+rVV10", "starting_structure": "a calculated one from the Alexandria database"}, "values": {"r²SCAN_gap_without_the_coupling_eV": 2.81, "r²SCAN_gap_with_the_coupling_eV": 2.78, "valence_top_at": "zone-boundary point k = (0, 0, 0.5)", "conduction_bottom_at": "zone-boundary point k = (0, 1, 0)", "valence_spin_splitting_meV": 0, "valence_spin_splitting_coefficient_α_eV_Å": 0, "conduction_spin_splitting_meV": 0, "conduction_spin_splitting_coefficient_α_eV_Å": 0}, "ground_state": {"method": "r²SCAN+rVV10", "program": "dft", "energy_above_hull_meV_per_atom": 53, "magnetic_order": "none"}, "notes_on_the_results": {"notes": ["Without the coupling, neither edge is a threefold level that lies clear of the other bands, so no split-off energy is given."]}, "run_times": {"this_property": ["r²SCAN single point, 2 runs (8 atoms): 7 s (36 k-points) and 12 s (150 k-points) on 4 vCPUs (Intel Xeon).", "r²SCAN single point with band energies, 2 runs (8 atoms, 36 k-points): 10 s (bands at 22 k-points) and 16 s (bands at 66 k-points) on 4 vCPUs (Intel Xeon).", "r²SCAN+SOC single point with band energies (8 atoms, 36 k-points, with a search for the band edges over many further k-points): 10 s on 16 vCPUs (Intel Xeon).", "Together these used 5.7 vCPU-minutes."]}}